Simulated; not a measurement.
{"formula": "Ca2WMoO6", "space_group": "P2_1/c", "property": "relaxed structure and formation energy", "method": {"name": "r²SCAN+U (U = 3 eV on W and 2.7 eV on Mo)", "program": "dft", "known_error": "On oxides and halides with a U in our tests, it missed measured formation enthalpies by 0.03 eV per atom and volumes by 1% on average. Its competing phases and elements may have used any of our builds. Put on one zero, their energies agreed within 0.13 meV per atom in nine of ten, but about one magnetic run in fifty ended in another state."}, "notes": ["The values with spin–orbit coupling rest on a further run, with no atom moved and the spins started along c. All the others leave it out.", "The hull is built from a list of measured and predicted phases of these elements, in the same method. Most of those were relaxed by a learned potential and then loosely by DFT, which in a few left the potential's cell as it was.", "The energies of the metals with a U, and of O₂, F₂ and Cl₂, each have a shift that is fitted to measured formation enthalpies.", "A label such as O1 counts that element's sites, in the structure's order.", "The formation energy is relative to fcc Ca, W's fitted energy, Mo's fitted energy and O₂'s fitted energy.", "Its gap is called direct or indirect in the zone of the magnetic cell, which is twice as large as the crystal's primitive cell and folds its bands.", "The formation energy isn't corrected for spin–orbit coupling.", "The gap in r²SCAN+U may be too narrow, but a U on Mo or W can also open a gap in a crystal that is really a metal.", "The magnetic orders were compared without spin–orbit coupling, which is strong on W, and can change which is lowest.", "r²SCAN+U can choose the wrong magnetic order, or give one to a crystal that really has none."], "caution": "Some of these results are doubtful; see the notes after them.", "structure": {"cell": {"a": 5.447, "b": 5.655, "c": 9.563, "beta": 124.41}, "sites": [["Ca", "4e", 0.2398, 0.0529, 0.7508], ["W", "2a", 0, 0, 0], ["Mo", "2d", 0.5, 0, 0.5], ["O", "4e", 0.1322, 0.2094, 0.44], ["O", "4e", 0.2418, 0.6903, 0.4555], ["O", "4e", 0.3421, 0.041, 0.2425]], "relaxed_in": "r²SCAN+U (U = 3 eV on W and 2.7 eV on Mo)", "before_relaxation": {"source": "a calculated one from the Alexandria database", "space_group": "P2_1/c", "cell": {"a": 5.532, "b": 5.755, "c": 9.727, "beta": 124.64}, "sites": [["Ca", "4e", 0.2402, 0.0518, 0.7522], ["W", "2a", 0, 0, 0], ["Mo", "2d", 0.5, 0, 0.5], ["O", "4e", 0.1266, 0.2104, 0.4356], ["O", "4e", 0.2389, 0.6916, 0.4522], ["O", "4e", 0.3482, 0.049, 0.2419]]}}, "values": {"formation_energy_eV_per_atom": -2.685, "energy_above_hull_meV_per_atom": 20, "band_gap_eV": 1.38, "gap_is_direct": false, "least_direct_gap_eV": 1.51, "density_g_per_cm3": 6.23, "volume_Å3_per_atom": 12.15, "magnetic_order": "antiferromagnetic", "kind_of_order_is_decided_in_this_method": true, "net_moment_μB_per_formula_unit": 0.0, "band_gap_with_spin_orbit_eV": 1.35, "dimensions_of_bonding": 3, "is_polar": false, "nearest_neighbours_Å": {"W–O": 1.93, "Mo–O": 2.11, "Ca–O": 2.3}, "neighbours": {"Ca": "8 O at 2.30 to 2.83 Å [1 more O at 3.25 Å]", "W": "6 O (2 at 1.93, 2 at 2.00 and 2 at 2.01 Å) [WO₆ octahedron]", "Mo": "6 O (4 at 2.11 and 2 at 2.13 Å) [MoO₆ octahedron, angles 86 to 94°]", "O1": "1 W at 2.00 Å, 1 Mo at 2.11 Å and 3 Ca (1 at 2.34, 1 at 2.57 and 1 at 2.83 Å)", "O2": "1 W at 1.93 Å, 1 Mo at 2.13 Å and 3 Ca (1 at 2.39, 1 at 2.65 and 1 at 2.74 Å)", "O3": "1 W at 2.01 Å, 1 Mo at 2.11 Å and 2 Ca at 2.30 and 2.37 Å"}, "shortest_distances_of_other_pairs_Å": {"Ca–Mo": 3.2, "Ca–W": 3.21, "Ca–Ca": 3.84, "W–Mo": 3.93}, "lowest_mixture_of_other_formulas": [{"formula": "CaWO4", "space_group": "I4_1/a", "share_of_atoms": 0.4, "formation_energy_eV_per_atom": -2.815, "structure_is_from": "the Materials Project"}, {"formula": "Ca3WO6", "space_group": "R-3", "share_of_atoms": 0.333, "formation_energy_eV_per_atom": -3.064, "structure_is_from": "the Materials Project"}, {"formula": "CaMo2O4", "space_group": "Pnma", "share_of_atoms": 0.233, "formation_energy_eV_per_atom": -2.387, "structure_is_from": "the Materials Project"}, {"formula": "Mo", "share_of_atoms": 0.033}], "energy_above_that_mixture_meV_per_atom": 20}, "notes_on_the_results": {"notes": ["DFT reaches this structure both by itself and after a learned potential has taken the relaxation's first steps. No distortion of lower symmetry was looked for, except any that an order of spins or orbitals brings, so the crystal may be unstable against one.", "Through its 8 O, Ca shares faces with 1 W and 1 Mo, edges with 4 Ca, 2 W and 2 Mo, and corners with 6 Ca, 1 W and 1 Mo. Through its 6 O, W shares faces with 2 Ca, edges with 4 Ca, and corners with 2 Ca and 6 Mo. Through its 6 O, Mo shares faces with 2 Ca, edges with 4 Ca, and corners with 2 Ca and 6 W.", "The Ca₃WO₆ in the mixture lies 8 meV per atom below a measured form, which is in space group P2_1/c (COD 1563081).", "Another structure of this formula, one from the Materials Project in space group P-1, lies 26 meV per atom above the crystal.", "The lowest calculated mixture of competing phases rests on the fitted energy of Mo, with which that metal's compounds are usually off by 0.1 eV for each of its atoms, and seldom by over 0.3. Alloys and other metal-rich compounds of Mo are left out in r²SCAN+U, and one of them might lower the mixture.", "In its magnetic order, a distortion shifts atoms by up to 0.03 Å, which is averaged out in the structure that is given.", "Occupations of the d shells' natural orbitals, out of 1 for each spin, with U = 2.7 eV on Mo and 3 eV on W: W, majority 0.97, 0.38, 0.35, 0.33, 0.30 and minority 0.36, 0.35, 0.30, 0.27, 0.22; Mo, majority 0.98 × 2, 0.96, 0.30, 0.28 and minority 0.27, 0.25, 0.14, 0.12, 0.11.", "The electrons with a U may settle in several states, and this is the lowest that a search found in this cell."]}, "run_times": {"relaxation_and_ground_state": ["The learned potential PET-MAD, first guess at the structure, which DFT may not use (20 atoms): 17 s on 4 vCPUs (Intel Xeon).", "r²SCAN+U single point, 10 runs (20 atoms): from 12 s (36 k-points, light settings) to 35 s (36 k-points, spin-polarised) on 4 vCPUs (AMD EPYC), summing to 4.0 min.", "r²SCAN+U single point, 17 runs (spin-polarised): from 9 s (20 atoms, 36 k-points, light settings) to 42 s (40 atoms, 90 k-points) on 16 vCPUs (AMD EPYC), summing to 5.0 min.", "r²SCAN+U search for the lowest filling of the orbitals, 2 runs (20 atoms, 12 k-points, spin-polarised, light settings): 4.0 to 6.3 min each on 4 vCPUs (AMD EPYC).", "r²SCAN+U search for the lowest filling of the orbitals (40 atoms, 8 k-points, spin-polarised, light settings): 26 s on 16 vCPUs (AMD EPYC).", "r²SCAN+U relaxation, 6 runs (spin-polarised): from 14 s (20 atoms, 24 k-points, 6 steps) to 68 s (40 atoms, 24 k-points, 6 steps) on 16 vCPUs (AMD EPYC), summing to 4.0 min.", "r²SCAN+U single point with band energies, 4 runs (40 atoms, spin-polarised): from 21 s (16 k-points, bands at 13 k-points) to 98 s (90 k-points, bands at 89 k-points) on 16 vCPUs (AMD EPYC), summing to 4.0 min.", "r²SCAN+U+SOC single point with band energies (40 atoms, 16 k-points, bands at 13 k-points): 88 s on 16 vCPUs (AMD EPYC).", "Together these used 5.0 vCPU-hours."]}}